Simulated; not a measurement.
{"step": "Al(CH3)2Cl* → Al(CH3)2* + Cl*", "covered_by": "CH2CHCH2*, 3 in the cell, or 3.3 a nm²", "face": "CoAl(110)", "about": "Part of a network of reactions for the thermal atomic layer deposition of CoAl on itself. The slab was cut from the crystal at rev-vdW-DF2's lattice (a = 2.839 Å), and is 6.2 Å thick, with its lowest 50% of atoms held and Al and Co outermost. It's the face that NiAl and RhAl have lowest in rev-vdW-DF2, and its surface energy is 5% above that of CoAl's own lowest, (210), at the middle of the film's range of chemical potentials. In rev-vdW-DF2's tests of this slab with Cl, CO and an adatom, a finer k-mesh than the energies' moved an energy of adsorption by up to 0.02 eV (0.8%), a wider cell (where the site was the same) by 0.006 eV (0.3%), and more held layers by 0.04 eV (1.9%), where the percentages are of those energies' mean size. The clean slab has no moment in rev-vdW-DF2, but r²SCAN+rVV10 has a magnetic state that is 41 meV an atom lower, which isn't used.", "method": "Plane-wave PAW DFT in our DFT code. rev-vdW-DF2 made the structures and vibrations, from starts that learned potentials proposed, and r²SCAN+rVV10, optB88-vdW and RPBE are single points on those structures. optB88-vdW is close kin to rev-vdW-DF2, so their agreement shows little. RPBE has no dispersion, so it binds large fragments too weakly, to the slab and to each other. A star marks what is adsorbed. Energies are electronic, with no zero-point energy unless they say so. PET-MAD ran with D3 dispersion. The slab is Al32Co32, with its lowest 32 atoms held, in a cell of 0.91 nm² by 22.5 Å, with a dipole correction. Its k-mesh is 2×2 shifted for structures and 3×3 shifted for energies, which are extrapolated from a Gaussian smearing of 0.2 eV. Each energy had a search for lower electronic states. rev-vdW-DF2's also tested for a magnet, and the other methods have spin only where it found one. In a bond or a structure the slab's atoms are marked (s) and the layer's (l), and z is from the slab's highest atom under the layer alone. Atoms count as bonded within 1.22 times the sum of their covalent radii plus 0.1 Å, and hollows of different stacking aren't told apart. Wavenumbers are with the slab held still, so by the reduced mass the stretch of a bond to one of its atoms is too low, by up to about half where that atom is much the lighter. The layer is held still too, so the stretch of a heavy atom's bond to one of its light atoms can be several times too low. The layer's copies are spectators, and whatever the equation names is added to them. Every structure has that same count, which stay whole on the slab but are arranged anew, and its energy is taken against the layer alone, as its own search arranged it, which needn't be the lowest way. What is added can squeeze the spectators into the rest of a small cell, which can cost more than on a wide face at this coverage. Only a metal atom that is added, bare or in a complex, may bond to spectators, and not if one of its ligands is their like. Any other bond to one counts as another species, and so as another step. Whether such a layer would form, or last at a process's temperature, isn't tested here. Each reactant and product is at its lowest found, in a cell of its own with the whole layer. But Al(CH3)2Cl* was sought by landing the free molecule, so a lower form may lie behind a barrier. A path may pass through such a form, and the values still count from the given one.", "the_layer_alone_in_rev-vdW-DF2": {"copies_by_their_bonds": {"C to 1 Co (×3)": 2, "C to 1 Al and 1 Co; C to 1 Co (×2)": 1}}, "search": "The learned potential PET-MAD began 18 scans and 40 guesses with the bonds half made, tried tops in 80 further arrangements of the spectators, and refined the lowest. DFT tried 1 of its lowest paths, and a lower one may exist. Moves between sites, of the spectators too, are taken to be faster than the step.", "known_errors": ["Against 15 barriers of small molecules on Ru, Rh, Ir and NiAl, derived from measurements (three are those of functionals that match molecular beams, one of them RPBE), the mean absolute error was 0.41 eV (46% of the mean size) in rev-vdW-DF2, 0.50 (55%) in r²SCAN+rVV10, 0.35 (39%) in optB88-vdW and 0.16 (18%) in RPBE. On average rev-vdW-DF2 put the 7 from the gas 0.56 eV (77%) too low, the 5 splittings on the surface 0.29 eV (31%) too low and the 3 recombinations 0.28 eV (22%) too high. In rev-vdW-DF2, 29 differences between them of over 0.2 eV (0.87 on average) were 58% off, and 86% had the right sign. So rev-vdW-DF2 missed our pass mark (0.2 eV and 25%, with differences under 50% off and 85% right in sign). RPBE met it. Trends between faces are barely tested. No measured case had a halogen, a precursor or a large ligand, or was on Mo or a silicide.", "In all 26 whole reactions that were checked against tabulated enthalpies (of metal halides, carbonyls and RuO₄), all four methods put the way from the gaseous precursor to the film too far uphill, by a mean 1.6 to 1.9 eV a molecule (47% to 57% of the mean size). Their spread doesn't show this error, and how it's shared among the steps is unknown.", "That check is of clean faces. Among spectators only two values were checked, water's binding among O on Ru and CO's barrier to burning among O on Rh (with 0.44 of a layer, against the measured 0.5), and the mean absolute error was 0.18 eV (20% of the mean size) in rev-vdW-DF2, 0.33 (37%) in r²SCAN+rVV10, 0.18 (21%) in optB88-vdW and 0.27 (30%) in RPBE. These are too few for a pass.", "A lower arrangement may exist. A fragment that is no step's reactant has seldom had such a start.", "Of 161 random states and tops on covered faces, a search twice as long from another seed found one lower by over 0.1 eV for 29 (18%), by 1.12 eV at most, and only a higher one for 25. It found one for 1 of the 2 that had none.", "In 14 random cases with no spin in the narrower cells, VASP's r²SCAN+rVV10 gave the saddles' heights over their two ends within 0.008 eV of this program's on average (1.0% of their mean size), and 0.04 eV at worst."], "outcome": "On the lowest proposed path DFT found no saddle, and its products relaxed straight back to the reactants. The path may rise further, so the barrier is a lower bound for it. The top is no stationary point: DFT relaxed it with its reacting coordinates held where PET-MAD's path was highest, and with springs on any other bond within the adsorbate that was about to part.", "top_above_the_reactants_eV": {"covered": {"rev-vdW-DF2": 0.49, "r²SCAN+rVV10": 0.58, "optB88-vdW": 0.52, "RPBE": 0.54, "range": "0.09 eV, 17% of their mean size (0.09 eV without RPBE)"}, "clean": {"rev-vdW-DF2": 0.0, "r²SCAN+rVV10": 0.0, "optB88-vdW": 0.0, "RPBE": 0.0}}, "top_above_the_free_molecule_eV": {"covered": {"rev-vdW-DF2": -0.98, "r²SCAN+rVV10": -1.25, "optB88-vdW": -0.94, "RPBE": 0.76, "range": "2.01 eV, 205% of their mean size (0.31 eV without RPBE)", "signs": "differ, but only by RPBE's"}, "clean": {"rev-vdW-DF2": -1.55, "r²SCAN+rVV10": -1.72, "optB88-vdW": -1.54, "RPBE": -0.54}}, "entrance": "PET-MAD pressed the molecule through the layer onto the slab and lifted it off in several ways, and DFT relaxed only the highest point of the lowest one or two, with the height of its centre held and springs that keep its bonds from stretching far, which can raise it. A point whose layer then moved by over 0.8 Å is passed over, so the easiest way in may be lower. It lay 5.1 Å from the slab, and at -0.33 eV against the free molecule in rev-vdW-DF2. So no clear barrier over the gas was seen, but the potential may hide one further in. The layer moved by up to 0.5 Å in that relaxation, so a point further in may lie higher.", "rates": {"about": "By transition-state theory, at kT/h over the highest in free energy of the top and the two sides, with no tunnelling, diffusion or count of equivalent paths. Where two fragments meet, a constant is per site, and is to be multiplied by both coverages. The adsorbate's atoms vibrate harmonically on a rigid slab, with imaginary modes and those under 50 cm⁻¹ raised to that, which understates the entropy of what is loosely bound. They leave out the layer's own vibrations and the entropy of its arrangements. The products apart have no energy here, so no rise to them is counted.", "°C": [200, 300, 400], "forward": {"rev-vdW-DF2_zero_point_change_to_the_top_eV": 0.01, "rev-vdW-DF2_prefactor_over_the_top_at_300_°C_per_s": "1.9e+12", "log10_rate_constant_per_s": {"rev-vdW-DF2": [7.0, 7.9, 8.5], "r²SCAN+rVV10": [6.0, 7.1, 7.9], "optB88-vdW": [6.6, 7.6, 8.3], "RPBE": [6.5, 7.5, 8.2], "range": [1.0, 0.8, 0.6], "range_without_RPBE": [1.0, 0.8, 0.6]}}, "from_the_gas": {"about": "Of an ideal gas that is trapped at every collision, and then either leaves or takes this step, on 15 sites a nm². It assumes a free way to where the path begins, which may be a ready hole in the layer, so the real chance may be orders of magnitude lower.", "collisions_per_site_and_s_at_10_Pa": [8400.0, 7600.0, 7000.0], "log10_chance_per_collision_if_the_way_in_is_free": {"rev-vdW-DF2": [0.0, 0.0, -0.2], "r²SCAN+rVV10": [0.0, 0.0, 0.0], "optB88-vdW": [0.0, 0.0, -0.3], "RPBE": [-15.5, -13.9, -12.8], "range": [15.5, 13.9, 12.8], "range_without_RPBE": [0.0, 0.0, 0.3]}}}, "in_rev-vdW-DF2": {"apart": {"Al(CH3)2Cl*": "Al to 1 Co; Cl to 1 Co", "Al(CH3)2*": "Al to 2 Al and 1 Co"}, "along_the_path": {"before": {"eV_against_the_top_on_the_structures_mesh": -0.13, "parting_Al1–Cl10_Å": 2.42, "bonded": "Al to 1 Co; Cl to 1 Co"}, "top": {"eV_against_the_top_on_the_structures_mesh": 0.0, "parting_Al1–Cl10_Å": 3.03, "bonded": "Al to 2 Al and 2 Co; Cl to 1 Co"}}, "at_the_top": {"bonds_to_the_slab_Å": {"Al1–Co(s)": [2.42, 2.9], "Al1–Al(s)": [3.01, 3.06], "Cl10–Co(s)": [2.28]}, "own_bonds_Å": {"Al1–C2": 2.01, "Al1–C6": 2.0}, "bader_charge_e": -0.02, "bader_charges_e": {"Al1": 2.04, "C2": -0.67, "C6": -0.67, "Cl10": -0.61}, "work_function_eV": {"the_layer_alone": 4.0, "with_it": 4.38}, "wavenumbers_cm-1": "53 118 135 138 140 160 181 188 190 224 255 288 544 555 599 610 647 695 1153 1172 1396 1406 1408 1421 2917 2921 2975 2984 3034 3044", "to_the_nearest_spectators_Å": ["Cl10–H(l) 2.34", "Cl10–H(l) 2.44", "Al1–C(l) 2.60"], "structure_Å": "Al1 0.00 0.00 2.08; C2 -1.44 0.85 3.19; H3 -1.05 0.99 4.22; H4 -1.83 1.82 2.87; H5 -2.30 0.17 3.29; C6 1.19 -0.76 3.51; H7 2.13 -1.27 3.29; H8 1.42 0.07 4.20; H9 0.56 -1.47 4.07; Cl10 -1.64 -2.54 2.09; Al(s) 2.03 -0.69 -0.11; Al(s) -1.27 1.63 -0.10; Co(s) -0.38 -0.59 -0.24; Co(s) 1.23 1.64 0.03; Co(s) -2.01 -2.93 -0.13; H(l) -0.47 -4.57 2.12; H(l) -3.76 -1.33 2.12; C(l) 1.49 2.12 2.00"}}, "notes": ["The clean face's top is no saddle.", "In RPBE the reactant lies above the free molecule at this structure, so barriers and rates from that state mean little there."], "doubts": ["Some of these results are doubtful; see the notes after them."], "notes_on_the_results": {"doubts": ["In rev-vdW-DF2 1 of 5 starts of Al(CH3)2Cl* on the clean face didn't stay as they were. The lowest of those became Al(CH3)Cl* + CH3*, 0.42 eV below the given state, which may be short-lived.", "On PET-MAD 31 of 112 starts of Al(CH3)2Cl* on the clean face broke up, so it may split as it lands. Its state is only the lowest that stayed whole.", "In rev-vdW-DF2 3 of 5 starts of Al(CH3)2* on the clean face didn't stay as they were. The lowest of those became Al(CH3)* + CH3*, 0.47 eV below the given state, which may be short-lived."]}, "run_times": ["a search for a fragment's layers with the learned potential PET-MAD (128 atoms): 2,204 s on 16 vCPUs (AMD EPYC).", "anneals by molecular dynamics, and relaxations with a learned potential, and not DFT (88 atoms): 140 s on one shared H100.", "relaxations with a learned potential, and not DFT (88 atoms): 2 s on one shared H100.", "rev-vdW-DF2 relaxation of a slab in our DFT code, 5 runs (88 atoms): 90 to 140 s each on 16 vCPUs (AMD EPYC, Intel Xeon).", "rev-vdW-DF2 single point on a slab in our DFT code, with a search for lower electronic states, 4 runs (88 to 98 atoms): 19 to 1,259 s each on 16 vCPUs (AMD EPYC, Intel Xeon).", "a search for a fragment's poses with the learned potential PET-MAD (74 atoms): 1,308 s on 16 vCPUs (AMD EPYC).", "a search for a step's saddles with the learned potential PET-MAD, 2 runs (74 to 98 atoms): 1,664 to 1,728 s each on 16 vCPUs (AMD EPYC, Intel Xeon).", "a search for a fragment's poses among spectators with the learned potential PET-MAD (98 atoms): 659 s on 16 vCPUs (AMD EPYC).", "rev-vdW-DF2 search for a saddle and its ends in our DFT code, with the learned potential PET-MAD choosing the steps (98 atoms): 1,071 s on 16 vCPUs (Intel Xeon).", "r²SCAN+rVV10 single point on a slab in our DFT code, with a search for lower electronic states, 2 runs (88 to 98 atoms): 159 to 183 s each on 16 vCPUs (Intel Xeon).", "optB88-vdW single point on a slab in our DFT code, with a search for lower electronic states, 2 runs (88 to 98 atoms): 29 to 42 s each on 16 vCPUs (AMD EPYC, Intel Xeon).", "RPBE single point on a slab in our DFT code, with a search for lower electronic states, 2 runs (88 to 98 atoms): 21 to 30 s each on 16 vCPUs (AMD EPYC, Intel Xeon).", "rev-vdW-DF2 force constants of an adsorbate by finite differences in our DFT code, 2 runs (98 atoms): 269 to 336 s each on 16 vCPUs (AMD EPYC)."]}